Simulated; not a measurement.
{"formula": "TmOs2Si2", "space_group": "I4/mmm", "property": "orbital make-up of the electronic states", "method": {"name": "r²SCAN, with Löwdin's projections of the states", "program": "our DFT code", "known_error": "In our tests on 61 crystals, our DFT code and VASP agreed within 0.05 eV on a centre and 1 point on a share nine times in ten, but another choice of orbitals often changes a share by 10 to 60% of itself, and typically moves a centre by 0.1 eV, or by 0.3 for an early metal's d and 0.7 for a metal's p."}, "notes": ["Our DFT code projects the states on free atoms' orbitals, made orthogonal by Löwdin's method, and our own script averages over energy, so counts and shares are approximate.", "A shell's centre is the mean energy of the middle 80% of its filled states, over all its element's atoms, and its marks are the means around their 10% and 90% points. Its count includes its share of the bonds, so a formally empty shell has one too.", "Energies are from the Fermi level, and states are counted down to −12 eV, or −17 for Tm 5d and Si 3p. A shell may have gaps between its marks, so its centre is a mean and needn't be a level. Weight in a distant band can pull a mark far out, and the centre too.", "Densities of states are of both spins, and are converged to about 5%, except beside narrow peaks and in dips. Those at the Fermi level are averaged over about 0.1 eV, so beside a steep edge they take in its tail.", "The rest of the states lies in shells that aren't named, such as most elements' outer s, or in no orbital, as between the atoms. Most metals' empty p shells aren't projected on, so their neighbours' counts and shares take in part of that weight.", "The d shell of Tm is wide enough to take in part of the neighbours' states, so its weight in the filled states and at the Fermi level can be too high.", "These states are calculated without spin–orbit coupling, which would split Os 5d.", "The remaining notes are on the crystal's structure and ground state.", "Tm is calculated as trivalent, with its 4f electrons held in the core, so their moment and levels are left out. Its PAW file is pslibrary's, regenerated with an added f projector that was set by agreement with VASP.", "The ground state's values with spin–orbit coupling are our DFT code's without it, plus the changes that VASP finds in r²SCAN, since our DFT code can't add it with our PAW files that hold 4f electrons in the core."], "structure": {"cell": {"a": 4.149, "c": 9.508}, "sites": [["Tm", "2a", 0, 0, 0], ["Os", "4d", 0, 0.5, 0.25], ["Si", "4e", 0, 0, 0.372]], "relaxed_in": "r²SCAN", "starting_structure": "a calculated one from the Materials Project"}, "values": {"filled_shells": {"Tm 5d": {"electrons_per_atom": 2.0, "centre_eV": -3.02, "lower_mark_eV": -8.2, "upper_mark_eV": -0.3}, "Os 5d": {"electrons_per_atom": 7.3, "centre_eV": -2.73, "lower_mark_eV": -5.7, "upper_mark_eV": -0.7}, "Si 3p": {"electrons_per_atom": 2.8, "centre_eV": -4.1, "lower_mark_eV": -7.0, "upper_mark_eV": -1.5}}, "states_at_the_fermi_level_per_eV_per_atom": 0.53, "mean_states_per_eV_per_atom_in_ranges_from_the_fermi_level": {"−1.5 to 0 eV": 0.73, "−0.3 to 0 eV": 0.68, "0 to 0.3 eV": 0.44, "0 to 1.5 eV": 0.31}, "shares_at_the_fermi_level_percent": {"Os 5d": 54, "Tm 5d": 22, "Si 3p": 11, "the rest": 12}, "states_at_the_fermi_level_per_eV_per_atom_of_its_element": {"Tm 5d": 0.58, "Os 5d": 0.71, "Si 3p": 0.15}}, "ground_state": {"method": "r²SCAN", "program": "our DFT code", "energy_above_hull_meV_per_atom": 0, "magnetic_order_without_4f_moments": "none"}, "notes_on_the_results": {"notes": ["Within 1.5 eV of the Fermi level the density of states, per eV and atom and averaged over about 0.1 eV, is highest (0.96) at −1.35 eV. It stays above half of that from −2.83 to −0.53 eV, which reaches beyond those 1.5 eV. Within 1.5 eV of the Fermi level it is lowest (0.23) at +1.00 eV."]}, "run_times": {"this_property": ["Our DFT code, r²SCAN single point with density of states (5 atoms, 9×9×9 k-mesh, 17×17×17 k-mesh for the density of states): 22 s on 4 vCPUs (AMD EPYC)."]}}